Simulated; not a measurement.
{"material": "amorphous Zn₀.₈Ti₀.₂O₁.₂ on GaN", "family": "amorphous insulators on GaN and silicon carbide", "design": {"channel": "GaN", "host": "Zn", "guest": "Ti", "share": 0.2, "nitrogen": 0}, "what": "one periodic stack of amorphous Zn₀.₈Ti₀.₂O₁.₂ and GaN(0001), with two interfaces", "formula": "Ga120Ti12Zn48H18N120O81", "method": "Quenched from the melt with the learned potential PET-MAD, and partly relaxed in r²SCAN with the channel's inner planes held. The barriers use this stack's line-up, HSE06 edges for the channel, and dielectric-dependent PBE0 edges for the vibrating glass. The channel is two mirrored halves, whose backs are capped with hydrogen and face each other across a gap.", "check_against_measurements": {"summary": "Barriers for holes were compared with 18 photoemission values from three groups, mostly of simple oxides on GaN. A change of insulator within one group's values was 0.63 eV off, against 1.03 eV for predicting no change, but among the metal oxides alone it was hardly better than predicting no change. Barriers for electrons failed the same check (1.6 eV off, no better than no change), and oxynitrides, the interface's own dipole and the other properties are unchecked.", "properties": {"barrier for holes": {"bar": "missed, with an error in a change of 0.63 eV, where 0.5 was allowed and predicting no change gives 1.03", "least_change_taken_as_resolved": "0.65 eV"}}, "failed": {"barrier for electrons": "an error in a change of 1.63 eV, against a bar of 0.50 and 1.60 for predicting no change"}}, "known_limit": "Against 12 measured cases on GaN and SiC, ten of this method's conduction edges were within about 0.8 eV, as often high as low. MgO's was about 3 eV too low, and that of an oxide of Al and Ti 1.5 eV too high. So a change in the barrier for electrons between insulators was no better than predicting none.", "caveats": ["By our own rule, a cell is partly crystallised if its cations' strongest Bragg peak is over half a perfect crystal's. Glassy ones have 0.15 to 0.4 of it, and some lie between.", "The hybrid's gaps of these glasses can miss those of real films by about 2 eV either way. Silica's is 9.9 eV against a measured 8.9 (Afanas'ev and Stesmans, 2000), and MgO's barriers on GaN are 2.3 eV for holes and 0.1 for electrons, against a measured 1.2 and 2.8 (Supardan and colleagues, 2019)."], "against_photoemission": "This very pair wasn't compared. In the check's ZnO on GaN, the barrier for holes is 0.71 eV below one group's measured value. This design may miss by another amount.", "quench_ps": 14.4, "partly_crystallised": false, "strongest_bragg_peak_of_the_cations": 0.414, "barriers_ev": {"electrons": 0.132, "holes": 0.678}, "r2scan_gap_at_one_k_point_ev": 1.963, "largest_force_left_ev_angstrom": 0.145, "structure_from_learned_potential": {"lattice_angstrom": [[9.567, 5.524, 0.0], [-9.567, 5.524, 0.0], [0.0, 0.0, 48.585]], "sites_fractional": [["Ga", 0.0012, 0.5017, 0.5769], ["Ga", 0.1701, 0.8342, 0.5773], ["Ga", 0.0036, 0.0011, 0.5766], ["Ga", 0.1706, 0.3353, 0.578], ["Ga", 0.3364, 0.6694, 0.5775], ["Ga", 0.3394, 0.1717, 0.5782], ["Ga", 0.5066, 0.504, 0.5777], ["Ga", 0.6691, 0.8364, 0.5785], ["Ga", 0.5016, 0.9999, 0.5777], ["Ga", 0.6706, 0.338, 0.5785], ["Ga", 0.8337, 0.6704, 0.5764], ["Ga", 0.8366, 0.1688, 0.5782], ["N", 0.1694, 0.6676, 0.564], ["N", 0.336, 0.0028, 0.5647], ["N", 0.1716, 0.1697, 0.5645], ["N", 0.3375, 0.5021, 0.565], ["N", 0.503, 0.8349, 0.5643], ["N", 0.5048, 0.3367, 0.5645], ["N", 0.6685, 0.6717, 0.5638], ["N", 0.8353, 0.002, 0.5646], ["N", 0.6691, 0.1697, 0.5654], ["N", 0.8347, 0.5026, 0.5642], ["N", 0.0035, 0.8341, 0.5639], ["N", 0.003, 0.3346, 0.5646], ["Ga", 0.1671, 0.6668, 0.524], ["Ga", 0.3337, 0.0005, 0.5244], ["Ga", 0.1677, 0.1673, 0.5243], ["Ga", 0.3339, 0.5002, 0.5245], ["Ga", 0.5006, 0.8335, 0.5242], ["Ga", 0.5007, 0.3337, 0.5243], ["Ga", 0.6666, 0.6675, 0.524], ["Ga", 0.8332, 0.0001, 0.5244], ["Ga", 0.6671, 0.1673, 0.5247], ["Ga", 0.8332, 0.5, 0.5241], ["Ga", 0.0006, 0.8333, 0.5239], ["Ga", 0.0004, 0.3332, 0.5243], ["N", 0.0, 0.5, 0.5109], ["N", 0.1667, 0.8333, 0.5109], ["N", 0.0, 0.0, 0.5109], ["N", 0.1667, 0.3333, 0.5109], ["N", 0.3333, 0.6667, 0.5109], ["N", 0.3333, 0.1667, 0.5109], ["N", 0.5, 0.5, 0.5109], ["N", 0.6667, 0.8333, 0.5109], ["N", 0.5, 0.0, 0.5109], ["N", 0.6667, 0.3333, 0.5109], ["N", 0.8333, 0.6667, 0.5109], ["N", 0.8333, 0.1667, 0.5109], ["Ga", 0.0, 0.5, 0.4706], ["Ga", 0.1667, 0.8333, 0.4706], ["Ga", 0.0, 0.0, 0.4706], ["Ga", 0.1667, 0.3333, 0.4706], ["Ga", 0.3333, 0.6667, 0.4706], ["Ga", 0.3333, 0.1667, 0.4706], ["Ga", 0.5, 0.5, 0.4706], ["Ga", 0.6667, 0.8333, 0.4706], ["Ga", 0.5, 0.0, 0.4706], ["Ga", 0.6667, 0.3333, 0.4706], ["Ga", 0.8333, 0.6667, 0.4706], ["Ga", 0.8333, 0.1667, 0.4706], ["N", 0.1667, 0.6667, 0.4574], ["N", 0.3333, 1.0, 0.4574], ["N", 0.1667, 0.1667, 0.4574], ["N", 0.3333, 0.5, 0.4574], ["N", 0.5, 0.8333, 0.4574], ["N", 0.5, 0.3333, 0.4574], ["N", 0.6667, 0.6667, 0.4574], ["N", 0.8333, 1.0, 0.4574], ["N", 0.6667, 0.1667, 0.4574], ["N", 0.8333, 0.5, 0.4574], ["N", 0.0, 0.8333, 0.4574], ["N", 1.0, 0.3333, 0.4574], ["Ga", 0.1667, 0.6667, 0.4171], ["Ga", 0.3333, 1.0, 0.4171], ["Ga", 0.1667, 0.1667, 0.4171], ["Ga", 0.3333, 0.5, 0.4171], ["Ga", 0.5, 0.8333, 0.4171], ["Ga", 0.5, 0.3333, 0.4171], ["Ga", 0.6667, 0.6667, 0.4171], ["Ga", 0.8333, 1.0, 0.4171], ["Ga", 0.6667, 0.1667, 0.4171], ["Ga", 0.8333, 0.5, 0.4171], ["Ga", 0.0, 0.8333, 0.4171], ["Ga", 1.0, 0.3333, 0.4171], ["N", 0.0, 0.5, 0.404], ["N", 0.1667, 0.8333, 0.404], ["N", 0.0, 0.0, 0.404], ["N", 0.1667, 0.3333, 0.404], ["N", 0.3333, 0.6667, 0.404], ["N", 0.3333, 0.1667, 0.404], ["N", 0.5, 0.5, 0.404], ["N", 0.6667, 0.8333, 0.404], ["N", 0.5, 0.0, 0.404], ["N", 0.6667, 0.3333, 0.404], ["N", 0.8333, 0.6667, 0.404], ["N", 0.8333, 0.1667, 0.404], ["Ga", 0.0, 0.5, 0.3637], ["Ga", 0.1667, 0.8333, 0.3637], ["Ga", 0.0, 0.0, 0.3637], ["Ga", 0.1667, 0.3333, 0.3637], ["Ga", 0.3333, 0.6667, 0.3637], ["Ga", 0.3333, 0.1667, 0.3637], ["Ga", 0.5, 0.5, 0.3637], ["Ga", 0.6667, 0.8333, 0.3637], ["Ga", 0.5, 0.0, 0.3637], ["Ga", 0.6667, 0.3333, 0.3637], ["Ga", 0.8333, 0.6667, 0.3637], ["Ga", 0.8333, 0.1667, 0.3637], ["N", 0.1667, 0.6667, 0.3505], ["N", 0.3333, 1.0, 0.3505], ["N", 0.1667, 0.1667, 0.3505], ["N", 0.3333, 0.5, 0.3505], ["N", 0.5, 0.8333, 0.3505], ["N", 0.5, 0.3333, 0.3505], ["N", 0.6667, 0.6667, 0.3505], ["N", 0.8333, 1.0, 0.3505], ["N", 0.6667, 0.1667, 0.3505], ["N", 0.8333, 0.5, 0.3505], ["N", 0.0, 0.8333, 0.3505], ["N", 1.0, 0.3333, 0.3505], ["H", 0.3333, 1.0, 0.3295], ["H", 0.1667, 0.1667, 0.3295], ["H", 0.3333, 0.5, 0.3295], ["H", 0.5, 0.8333, 0.3295], ["H", 0.6667, 0.6667, 0.3295], ["H", 0.6667, 0.1667, 0.3295], ["H", 0.8333, 0.5, 0.3295], ["H", 0.0, 0.8333, 0.3295], ["H", 1.0, 0.3333, 0.3295], ["Ga", 0.0035, 0.5023, 0.0017], ["Ga", 0.1687, 0.8363, 0.0009], ["Ga", 0.0029, 0.001, 0.0011], ["Ga", 0.1694, 0.333, 0.0013], ["Ga", 0.3363, 0.6669, 0.9991], ["Ga", 0.3326, 0.1644, 0.0002], ["Ga", 0.5029, 0.4995, 0.0009], ["Ga", 0.6664, 0.8316, 0.9989], ["Ga", 0.5008, 0.9976, 0.9989], ["Ga", 0.6687, 0.3303, 0.0012], ["Ga", 0.8343, 0.6678, 0.0004], ["Ga", 0.8357, 0.1664, 0.0008], ["N", 0.1721, 0.6702, 0.0133], ["N", 0.3373, 0.0008, 0.0132], ["N", 0.1687, 0.1663, 0.0141], ["N", 0.3365, 0.502, 0.0132], ["N", 0.5013, 0.8327, 0.0125], ["N", 0.5004, 0.331, 0.0132], ["N", 0.668, 0.6676, 0.0133], ["N", 0.8333, 0.9977, 0.0129], ["N", 0.6665, 0.1623, 0.0133], ["N", 0.834, 0.5006, 0.0136], ["N", 0.0008, 0.8332, 0.0137], ["N", 0.0017, 0.3334, 0.0138], ["Ga", 0.1681, 0.6675, 0.0535], ["Ga", 0.3344, 0.0003, 0.0534], ["Ga", 0.1672, 0.1665, 0.0538], ["Ga", 0.334, 0.5008, 0.0534], ["Ga", 0.5003, 0.8334, 0.0529], ["Ga", 0.4998, 0.3328, 0.0534], ["Ga", 0.667, 0.6673, 0.0534], ["Ga", 0.833, 0.9992, 0.0532], ["Ga", 0.6663, 0.1655, 0.0534], ["Ga", 0.8333, 0.5003, 0.0536], ["Ga", 0.0001, 0.8331, 0.0536], ["Ga", 0.0001, 0.3331, 0.0537], ["N", 0.0, 0.5, 0.0666], ["N", 0.1667, 0.8333, 0.0666], ["N", 0.0, 0.0, 0.0666], ["N", 0.1667, 0.3333, 0.0666], ["N", 0.3333, 0.6667, 0.0666], ["N", 0.3333, 0.1667, 0.0666], ["N", 0.5, 0.5, 0.0666], ["N", 0.6667, 0.8333, 0.0666], ["N", 0.5, 0.0, 0.0666], ["N", 0.6667, 0.3333, 0.0666], ["N", 0.8333, 0.6667, 0.0666], ["N", 0.8333, 0.1667, 0.0666], ["Ga", 0.0, 0.5, 0.1069], ["Ga", 0.1667, 0.8333, 0.1069], ["Ga", 0.0, 0.0, 0.1069], ["Ga", 0.1667, 0.3333, 0.1069], ["Ga", 0.3333, 0.6667, 0.1069], ["Ga", 0.3333, 0.1667, 0.1069], ["Ga", 0.5, 0.5, 0.1069], ["Ga", 0.6667, 0.8333, 0.1069], ["Ga", 0.5, 0.0, 0.1069], ["Ga", 0.6667, 0.3333, 0.1069], ["Ga", 0.8333, 0.6667, 0.1069], ["Ga", 0.8333, 0.1667, 0.1069], ["N", 0.1667, 0.6667, 0.1201], ["N", 0.3333, 1.0, 0.1201], ["N", 0.1667, 0.1667, 0.1201], ["N", 0.3333, 0.5, 0.1201], ["N", 0.5, 0.8333, 0.1201], ["N", 0.5, 0.3333, 0.1201], ["N", 0.6667, 0.6667, 0.1201], ["N", 0.8333, 1.0, 0.1201], ["N", 0.6667, 0.1667, 0.1201], ["N", 0.8333, 0.5, 0.1201], ["N", 0.0, 0.8333, 0.1201], ["N", 1.0, 0.3333, 0.1201], ["Ga", 0.1667, 0.6667, 0.1604], ["Ga", 0.3333, 1.0, 0.1604], ["Ga", 0.1667, 0.1667, 0.1604], ["Ga", 0.3333, 0.5, 0.1604], ["Ga", 0.5, 0.8333, 0.1604], ["Ga", 0.5, 0.3333, 0.1604], ["Ga", 0.6667, 0.6667, 0.1604], ["Ga", 0.8333, 1.0, 0.1604], ["Ga", 0.6667, 0.1667, 0.1604], ["Ga", 0.8333, 0.5, 0.1604], ["Ga", 0.0, 0.8333, 0.1604], ["Ga", 1.0, 0.3333, 0.1604], ["N", 0.0, 0.5, 0.1735], ["N", 0.1667, 0.8333, 0.1735], ["N", 0.0, 0.0, 0.1735], ["N", 0.1667, 0.3333, 0.1735], ["N", 0.3333, 0.6667, 0.1735], ["N", 0.3333, 0.1667, 0.1735], ["N", 0.5, 0.5, 0.1735], ["N", 0.6667, 0.8333, 0.1735], ["N", 0.5, 0.0, 0.1735], ["N", 0.6667, 0.3333, 0.1735], ["N", 0.8333, 0.6667, 0.1735], ["N", 0.8333, 0.1667, 0.1735], ["Ga", 0.0, 0.5, 0.2138], ["Ga", 0.1667, 0.8333, 0.2138], ["Ga", 0.0, 0.0, 0.2138], ["Ga", 0.1667, 0.3333, 0.2138], ["Ga", 0.3333, 0.6667, 0.2138], ["Ga", 0.3333, 0.1667, 0.2138], ["Ga", 0.5, 0.5, 0.2138], ["Ga", 0.6667, 0.8333, 0.2138], ["Ga", 0.5, 0.0, 0.2138], ["Ga", 0.6667, 0.3333, 0.2138], ["Ga", 0.8333, 0.6667, 0.2138], ["Ga", 0.8333, 0.1667, 0.2138], ["N", 0.1667, 0.6667, 0.227], ["N", 0.3333, 1.0, 0.227], ["N", 0.1667, 0.1667, 0.227], ["N", 0.3333, 0.5, 0.227], ["N", 0.5, 0.8333, 0.227], ["N", 0.5, 0.3333, 0.227], ["N", 0.6667, 0.6667, 0.227], ["N", 0.8333, 1.0, 0.227], ["N", 0.6667, 0.1667, 0.227], ["N", 0.8333, 0.5, 0.227], ["N", 0.0, 0.8333, 0.227], ["N", 1.0, 0.3333, 0.227], ["H", 0.3333, 1.0, 0.248], ["H", 0.1667, 0.1667, 0.248], ["H", 0.3333, 0.5, 0.248], ["H", 0.5, 0.8333, 0.248], ["H", 0.6667, 0.6667, 0.248], ["H", 0.6667, 0.1667, 0.248], ["H", 0.8333, 0.5, 0.248], ["H", 0.0, 0.8333, 0.248], ["H", 1.0, 0.3333, 0.248], ["O", 0.341, 0.6667, 0.9597], ["O", 0.9655, 0.6395, 0.7089], ["Ti", 0.047, 0.0333, 0.684], ["O", 0.0144, 0.5138, 0.9642], ["Zn", 0.9314, 0.094, 0.8856], ["O", 0.3128, 0.0584, 0.8112], ["O", 0.6879, 0.6625, 0.6641], ["O", 0.315, 0.8508, 0.7174], ["Zn", 0.0153, 0.4989, 0.8998], ["O", 0.8683, 0.0127, 0.6624], ["O", 0.4975, 0.9882, 0.6157], ["Zn", 0.4247, 0.7304, 0.849], ["Zn", 0.7963, 0.4664, 0.7263], ["Zn", 0.9945, 0.6756, 0.63], ["O", 0.4599, 0.0797, 0.8628], ["Ti", 0.2993, 0.7486, 0.7862], ["Zn", 0.2804, 0.5686, 0.6832], ["O", 0.5316, 0.8415, 0.8788], ["Ti", 0.8356, 0.5233, 0.8524], ["O", 0.1838, 0.0432, 0.7073], ["O", 0.3326, 0.6085, 0.7762], ["O", 0.4601, 0.6404, 0.7097], ["O", 0.1532, 0.6838, 0.9155], ["Zn", 0.1867, 0.4069, 0.7874], ["O", 0.01, 0.3833, 0.6636], ["O", 0.9929, 0.8422, 0.664], ["Zn", 0.505, 0.646, 0.9412], ["Zn", 0.3364, 0.3352, 0.638], ["Zn", 0.7696, 0.9412, 0.6967], ["O", 0.0103, 0.0072, 0.9629], ["Zn", 0.5022, 0.1595, 0.943], ["O", 0.8137, 0.9891, 0.9167], ["Zn", 0.8421, 0.3292, 0.6376], ["Zn", 0.3919, 0.0255, 0.7466], ["O", 0.1722, 0.3386, 0.6165], ["O", 0.1563, 0.5203, 0.715], ["O", 0.664, 0.4399, 0.869], ["Zn", 0.3469, 0.3325, 0.9441], ["O", 0.488, 0.837, 0.6615], ["Ti", 0.5238, 0.5085, 0.691], ["Zn", 0.8416, 0.8477, 0.6349], ["O", 0.8712, 0.855, 0.7077], ["O", 0.3528, 0.1812, 0.6165], ["O", 0.8415, 0.1696, 0.9627], ["O", 0.0438, 0.422, 0.8058], ["O", 0.5149, 0.4961, 0.9628], ["O", 0.1701, 0.9231, 0.8596], ["O", 0.8253, 0.6723, 0.6145], ["Zn", 0.1829, 0.0058, 0.6328], ["Zn", 0.0116, 0.1837, 0.9432], ["O", 0.3543, 0.4747, 0.9161], ["O", 0.6678, 0.8366, 0.6173], ["O", 0.5041, 0.3108, 0.9174], ["O", 0.3825, 0.5094, 0.6606], ["O", 0.9955, 0.5037, 0.6149], ["Zn", 0.6764, 0.4424, 0.7907], ["O", 0.3602, 0.3106, 0.8692], ["Zn", 0.9636, 0.5197, 0.7869], ["O", 0.8401, 0.1679, 0.6166], ["O", 0.8399, 0.5415, 0.8162], ["O", 0.3359, 0.6736, 0.6158], ["O", 0.5284, 0.5104, 0.6156], ["Ti", 0.2384, 0.2219, 0.7286], ["Zn", 0.8393, 0.8539, 0.9438], ["O", 0.6482, 0.993, 0.7103], ["O", 0.8339, 0.4951, 0.9189], ["O", 0.8332, 0.6723, 0.9619], ["O", 0.6652, 0.1669, 0.6601], ["Zn", 0.6956, 0.8301, 0.8878], ["Zn", 0.1797, 0.4944, 0.9446], ["O", 0.6587, 0.8263, 0.9602], ["Zn", 0.1408, 0.6893, 0.7295], ["O", 0.2974, 0.0021, 0.9151], ["Zn", 0.0084, 0.3222, 0.7028], ["Zn", 0.555, 0.0154, 0.8865], ["Zn", 0.6723, 0.0047, 0.6366], ["Zn", 0.0072, 0.6735, 0.9464], ["O", 0.8464, 0.5459, 0.6587], ["O", 0.1812, 0.3328, 0.9638], ["Zn", 0.3138, 0.8216, 0.9443], ["Zn", 0.0237, 0.3553, 0.841], ["O", 0.675, 0.3484, 0.6175], ["Zn", 0.9852, 0.886, 0.8567], ["O", 0.2408, 0.3033, 0.8127], ["O", 0.383, 0.3587, 0.7096], ["O", 0.3217, 0.1524, 0.9617], ["O", 0.1691, 0.85, 0.9628], ["Ti", 0.6608, 0.159, 0.6984], ["O", 0.0592, 0.2572, 0.8676], ["O", 0.0089, 0.9974, 0.6142], ["O", 0.7972, 0.4482, 0.7645], ["O", 0.1623, 0.1497, 0.6575], ["O", 0.1263, 0.6855, 0.7703], ["O", 0.8492, 0.9284, 0.8622], ["O", 0.6741, 0.32, 0.9633], ["Zn", 0.8302, 0.6643, 0.9039], ["O", 0.9274, 0.695, 0.8693], ["O", 0.3163, 0.151, 0.754], ["O", 0.5036, 0.1384, 0.7132], ["Ti", 0.1582, 0.0115, 0.9369], ["Zn", 0.01, 0.5486, 0.6789], ["O", 0.3371, 0.987, 0.6559], ["Ti", 0.3246, 0.9658, 0.8378], ["O", 0.0543, 0.1757, 0.7087], ["Ti", 0.3932, 0.3959, 0.8341], ["O", 0.201, 0.6753, 0.6613], ["O", 0.0038, 0.8454, 0.9195], ["Zn", 0.8577, 0.3441, 0.9459], ["O", 0.5096, 0.3817, 0.8081], ["Ti", 0.3432, 0.8294, 0.6415], ["Zn", 0.3761, 0.1631, 0.8881], ["O", 0.4223, 0.5635, 0.8434], ["Zn", 0.3198, 0.9983, 0.6942], ["O", 0.5381, 0.3876, 0.6628], ["Ti", 0.8538, 0.7063, 0.6887], ["O", 0.821, 0.3105, 0.7111], ["Zn", 0.6791, 0.3273, 0.8983], ["O", 0.6527, 0.6592, 0.909], ["O", 0.9348, 0.4397, 0.8639], ["O", 0.6487, 0.1518, 0.9138], ["Zn", 0.4662, 0.8221, 0.7045], ["O", 0.3268, 0.798, 0.8263], ["Zn", 0.1561, 0.4975, 0.6321], ["Zn", 0.5066, 0.1594, 0.6355], ["O", 0.1503, 0.1519, 0.9176], ["Zn", 0.007, 0.1622, 0.6333], ["Zn", 0.5127, 0.4709, 0.8929], ["Zn", 0.209, 0.3352, 0.8928], ["Ti", 0.6767, 0.5047, 0.6391], ["O", 0.415, 0.9084, 0.7716], ["Zn", 0.6831, 0.0165, 0.9418], ["Zn", 0.1471, 0.8241, 0.8937], ["O", 0.0242, 0.3564, 0.9214], ["O", 0.4958, 0.987, 0.9596], ["Zn", 0.3198, 0.5364, 0.7386], ["O", 0.172, 0.829, 0.6157], ["Zn", 0.5048, 0.6681, 0.6351], ["Zn", 0.3333, 0.2155, 0.7906], ["O", 0.685, 0.5461, 0.7097], ["O", 0.2171, 0.3382, 0.7528], ["Zn", 0.6771, 0.4857, 0.9475]]}, "structure_after_r2scan": {"lattice_angstrom": [[9.567, 5.524, 0.0], [-9.567, 5.524, 0.0], [0.0, 0.0, 48.585]], "sites_fractional": [["Ga", 0.998, 0.5003, 0.5767], ["Ga", 0.1669, 0.8324, 0.5771], ["Ga", 0.0005, 0.9994, 0.5764], ["Ga", 0.1673, 0.3337, 0.5779], ["Ga", 0.3335, 0.6682, 0.5773], ["Ga", 0.336, 0.1699, 0.5781], ["Ga", 0.5038, 0.5025, 0.5773], ["Ga", 0.666, 0.8344, 0.5782], ["Ga", 0.4984, 0.9981, 0.5776], ["Ga", 0.6676, 0.3362, 0.5783], ["Ga", 0.8306, 0.6683, 0.5762], ["Ga", 0.8336, 0.1672, 0.578], ["N", 0.1666, 0.6662, 0.5639], ["N", 0.3332, 0.0014, 0.5647], ["N", 0.1688, 0.1684, 0.5645], ["N", 0.3346, 0.5007, 0.5649], ["N", 0.5003, 0.8337, 0.5641], ["N", 0.5018, 0.3348, 0.5644], ["N", 0.666, 0.6702, 0.5636], ["N", 0.8325, 0.0005, 0.5645], ["N", 0.6662, 0.168, 0.5653], ["N", 0.8316, 0.5008, 0.564], ["N", 0.0006, 0.8325, 0.5638], ["N", 0.0002, 0.3335, 0.5645], ["Ga", 0.1668, 0.6667, 0.524], ["Ga", 0.3334, 0.0004, 0.5244], ["Ga", 0.1674, 0.1673, 0.5243], ["Ga", 0.3336, 0.5001, 0.5245], ["Ga", 0.5004, 0.8334, 0.5242], ["Ga", 0.5004, 0.3335, 0.5243], ["Ga", 0.6665, 0.6675, 0.5239], ["Ga", 0.8328, 0.9999, 0.5243], ["Ga", 0.6667, 0.1671, 0.5247], ["Ga", 0.8329, 0.4999, 0.524], ["Ga", 0.0003, 0.8331, 0.5239], ["Ga", 0.0001, 0.3331, 0.5243], ["N", 0.0, 0.5, 0.5109], ["N", 0.1667, 0.8333, 0.5109], ["N", 0.0, 0.0, 0.5109], ["N", 0.1667, 0.3333, 0.5109], ["N", 0.3333, 0.6667, 0.5109], ["N", 0.3333, 0.1667, 0.5109], ["N", 0.5, 0.5, 0.5109], ["N", 0.6667, 0.8333, 0.5109], ["N", 0.5, 0.0, 0.5109], ["N", 0.6667, 0.3333, 0.5109], ["N", 0.8333, 0.6667, 0.5109], ["N", 0.8333, 0.1667, 0.5109], ["Ga", 0.0, 0.5, 0.4706], ["Ga", 0.1667, 0.8333, 0.4706], ["Ga", 0.0, 0.0, 0.4706], ["Ga", 0.1667, 0.3333, 0.4706], ["Ga", 0.3333, 0.6667, 0.4706], ["Ga", 0.3333, 0.1667, 0.4706], ["Ga", 0.5, 0.5, 0.4706], ["Ga", 0.6667, 0.8333, 0.4706], ["Ga", 0.5, 0.0, 0.4706], ["Ga", 0.6667, 0.3333, 0.4706], ["Ga", 0.8333, 0.6667, 0.4706], ["Ga", 0.8333, 0.1667, 0.4706], ["N", 0.1667, 0.6667, 0.4574], ["N", 0.3333, 1.0, 0.4574], ["N", 0.1667, 0.1667, 0.4574], ["N", 0.3333, 0.5, 0.4574], ["N", 0.5, 0.8333, 0.4574], ["N", 0.5, 0.3333, 0.4574], ["N", 0.6667, 0.6667, 0.4574], ["N", 0.8333, 1.0, 0.4574], ["N", 0.6667, 0.1667, 0.4574], ["N", 0.8333, 0.5, 0.4574], ["N", 0.0, 0.8333, 0.4574], ["N", 1.0, 0.3333, 0.4574], ["Ga", 0.1667, 0.6667, 0.4171], ["Ga", 0.3333, 1.0, 0.4171], ["Ga", 0.1667, 0.1667, 0.4171], ["Ga", 0.3333, 0.5, 0.4171], ["Ga", 0.5, 0.8333, 0.4171], ["Ga", 0.5, 0.3333, 0.4171], ["Ga", 0.6667, 0.6667, 0.4171], ["Ga", 0.8333, 1.0, 0.4171], ["Ga", 0.6667, 0.1667, 0.4171], ["Ga", 0.8333, 0.5, 0.4171], ["Ga", 0.0, 0.8333, 0.4171], ["Ga", 1.0, 0.3333, 0.4171], ["N", 0.0, 0.5, 0.404], ["N", 0.1667, 0.8333, 0.404], ["N", 0.0, 0.0, 0.404], ["N", 0.1667, 0.3333, 0.404], ["N", 0.3333, 0.6667, 0.404], ["N", 0.3333, 0.1667, 0.404], ["N", 0.5, 0.5, 0.404], ["N", 0.6667, 0.8333, 0.404], ["N", 0.5, 0.0, 0.404], ["N", 0.6667, 0.3333, 0.404], ["N", 0.8333, 0.6667, 0.404], ["N", 0.8333, 0.1667, 0.404], ["Ga", 0.0, 0.5, 0.3637], ["Ga", 0.1667, 0.8333, 0.3637], ["Ga", 0.0, 0.0, 0.3637], ["Ga", 0.1667, 0.3333, 0.3637], ["Ga", 0.3333, 0.6667, 0.3637], ["Ga", 0.3333, 0.1667, 0.3637], ["Ga", 0.5, 0.5, 0.3637], ["Ga", 0.6667, 0.8333, 0.3637], ["Ga", 0.5, 0.0, 0.3637], ["Ga", 0.6667, 0.3333, 0.3637], ["Ga", 0.8333, 0.6667, 0.3637], ["Ga", 0.8333, 0.1667, 0.3637], ["N", 0.1667, 0.6667, 0.3505], ["N", 0.3333, 1.0, 0.3505], ["N", 0.1667, 0.1667, 0.3505], ["N", 0.3333, 0.5, 0.3505], ["N", 0.5, 0.8333, 0.3505], ["N", 0.5, 0.3333, 0.3505], ["N", 0.6667, 0.6667, 0.3505], ["N", 0.8333, 1.0, 0.3505], ["N", 0.6667, 0.1667, 0.3505], ["N", 0.8333, 0.5, 0.3505], ["N", 0.0, 0.8333, 0.3505], ["N", 1.0, 0.3333, 0.3505], ["H", 0.3333, 1.0, 0.3295], ["H", 0.1667, 0.1667, 0.3295], ["H", 0.3333, 0.5, 0.3295], ["H", 0.5, 0.8333, 0.3295], ["H", 0.6667, 0.6667, 0.3295], ["H", 0.6667, 0.1667, 0.3295], ["H", 0.8333, 0.5, 0.3295], ["H", 0.0, 0.8333, 0.3295], ["H", 1.0, 0.3333, 0.3295], ["Ga", 0.0016, 0.5021, 0.0016], ["Ga", 0.1668, 0.836, 0.0004], ["Ga", 0.0007, 0.0001, 0.0008], ["Ga", 0.1677, 0.3324, 0.0011], ["Ga", 0.3342, 0.6659, 0.9989], ["Ga", 0.3304, 0.1638, 0.9998], ["Ga", 0.5014, 0.499, 0.0006], ["Ga", 0.6639, 0.8307, 0.9988], ["Ga", 0.4989, 0.9972, 0.9986], ["Ga", 0.6667, 0.3296, 0.0009], ["Ga", 0.8327, 0.6677, 0.0001], ["Ga", 0.8339, 0.1656, 0.0008], ["N", 0.1705, 0.67, 0.0131], ["N", 0.3356, 0.0006, 0.0129], ["N", 0.1668, 0.1655, 0.0139], ["N", 0.3351, 0.5013, 0.0131], ["N", 0.4991, 0.8322, 0.0124], ["N", 0.4987, 0.3302, 0.013], ["N", 0.6665, 0.6672, 0.0132], ["N", 0.8315, 0.9968, 0.0128], ["N", 0.6648, 0.1619, 0.0132], ["N", 0.8321, 0.5, 0.0134], ["N", 0.9995, 0.8329, 0.0135], ["N", 0.0005, 0.3333, 0.0136], ["Ga", 0.168, 0.6676, 0.0533], ["Ga", 0.3342, 0.0004, 0.0532], ["Ga", 0.1669, 0.1665, 0.0537], ["Ga", 0.3338, 0.5008, 0.0533], ["Ga", 0.5, 0.8333, 0.0529], ["Ga", 0.4995, 0.3327, 0.0533], ["Ga", 0.6669, 0.6672, 0.0533], ["Ga", 0.8328, 0.9991, 0.0532], ["Ga", 0.666, 0.1655, 0.0534], ["Ga", 0.8331, 0.5003, 0.0535], ["Ga", 0.9999, 0.8332, 0.0535], ["Ga", 0.0001, 0.3332, 0.0536], ["N", 0.0, 0.5, 0.0666], ["N", 0.1667, 0.8333, 0.0666], ["N", 0.0, 0.0, 0.0666], ["N", 0.1667, 0.3333, 0.0666], ["N", 0.3333, 0.6667, 0.0666], ["N", 0.3333, 0.1667, 0.0666], ["N", 0.5, 0.5, 0.0666], ["N", 0.6667, 0.8333, 0.0666], ["N", 0.5, 0.0, 0.0666], ["N", 0.6667, 0.3333, 0.0666], ["N", 0.8333, 0.6667, 0.0666], ["N", 0.8333, 0.1667, 0.0666], ["Ga", 0.0, 0.5, 0.1069], ["Ga", 0.1667, 0.8333, 0.1069], ["Ga", 0.0, 0.0, 0.1069], ["Ga", 0.1667, 0.3333, 0.1069], ["Ga", 0.3333, 0.6667, 0.1069], ["Ga", 0.3333, 0.1667, 0.1069], ["Ga", 0.5, 0.5, 0.1069], ["Ga", 0.6667, 0.8333, 0.1069], ["Ga", 0.5, 0.0, 0.1069], ["Ga", 0.6667, 0.3333, 0.1069], ["Ga", 0.8333, 0.6667, 0.1069], ["Ga", 0.8333, 0.1667, 0.1069], ["N", 0.1667, 0.6667, 0.1201], ["N", 0.3333, 1.0, 0.1201], ["N", 0.1667, 0.1667, 0.1201], ["N", 0.3333, 0.5, 0.1201], ["N", 0.5, 0.8333, 0.1201], ["N", 0.5, 0.3333, 0.1201], ["N", 0.6667, 0.6667, 0.1201], ["N", 0.8333, 1.0, 0.1201], ["N", 0.6667, 0.1667, 0.1201], ["N", 0.8333, 0.5, 0.1201], ["N", 0.0, 0.8333, 0.1201], ["N", 1.0, 0.3333, 0.1201], ["Ga", 0.1667, 0.6667, 0.1604], ["Ga", 0.3333, 1.0, 0.1604], ["Ga", 0.1667, 0.1667, 0.1604], ["Ga", 0.3333, 0.5, 0.1604], ["Ga", 0.5, 0.8333, 0.1604], ["Ga", 0.5, 0.3333, 0.1604], ["Ga", 0.6667, 0.6667, 0.1604], ["Ga", 0.8333, 1.0, 0.1604], ["Ga", 0.6667, 0.1667, 0.1604], ["Ga", 0.8333, 0.5, 0.1604], ["Ga", 0.0, 0.8333, 0.1604], ["Ga", 1.0, 0.3333, 0.1604], ["N", 0.0, 0.5, 0.1735], ["N", 0.1667, 0.8333, 0.1735], ["N", 0.0, 0.0, 0.1735], ["N", 0.1667, 0.3333, 0.1735], ["N", 0.3333, 0.6667, 0.1735], ["N", 0.3333, 0.1667, 0.1735], ["N", 0.5, 0.5, 0.1735], ["N", 0.6667, 0.8333, 0.1735], ["N", 0.5, 0.0, 0.1735], ["N", 0.6667, 0.3333, 0.1735], ["N", 0.8333, 0.6667, 0.1735], ["N", 0.8333, 0.1667, 0.1735], ["Ga", 0.0, 0.5, 0.2138], ["Ga", 0.1667, 0.8333, 0.2138], ["Ga", 0.0, 0.0, 0.2138], ["Ga", 0.1667, 0.3333, 0.2138], ["Ga", 0.3333, 0.6667, 0.2138], ["Ga", 0.3333, 0.1667, 0.2138], ["Ga", 0.5, 0.5, 0.2138], ["Ga", 0.6667, 0.8333, 0.2138], ["Ga", 0.5, 0.0, 0.2138], ["Ga", 0.6667, 0.3333, 0.2138], ["Ga", 0.8333, 0.6667, 0.2138], ["Ga", 0.8333, 0.1667, 0.2138], ["N", 0.1667, 0.6667, 0.227], ["N", 0.3333, 1.0, 0.227], ["N", 0.1667, 0.1667, 0.227], ["N", 0.3333, 0.5, 0.227], ["N", 0.5, 0.8333, 0.227], ["N", 0.5, 0.3333, 0.227], ["N", 0.6667, 0.6667, 0.227], ["N", 0.8333, 1.0, 0.227], ["N", 0.6667, 0.1667, 0.227], ["N", 0.8333, 0.5, 0.227], ["N", 0.0, 0.8333, 0.227], ["N", 1.0, 0.3333, 0.227], ["H", 0.3333, 1.0, 0.248], ["H", 0.1667, 0.1667, 0.248], ["H", 0.3333, 0.5, 0.248], ["H", 0.5, 0.8333, 0.248], ["H", 0.6667, 0.6667, 0.248], ["H", 0.6667, 0.1667, 0.248], ["H", 0.8333, 0.5, 0.248], ["H", 0.0, 0.8333, 0.248], ["H", 1.0, 0.3333, 0.248], ["O", 0.3367, 0.6648, 0.9595], ["O", 0.9562, 0.6348, 0.7084], ["Ti", 0.0348, 0.0273, 0.6845], ["O", 0.0099, 0.5133, 0.964], ["Zn", 0.9218, 0.1004, 0.8859], ["O", 0.3034, 0.0519, 0.8103], ["O", 0.6772, 0.6577, 0.6636], ["O", 0.303, 0.846, 0.7171], ["Zn", 0.0097, 0.4983, 0.8994], ["O", 0.8551, 0.0069, 0.6616], ["O", 0.491, 0.9843, 0.6156], ["Zn", 0.4219, 0.7282, 0.8477], ["Zn", 0.7853, 0.4605, 0.7252], ["Zn", 0.9893, 0.6738, 0.6303], ["O", 0.4528, 0.0766, 0.8617], ["Ti", 0.2945, 0.7473, 0.7855], ["Zn", 0.2701, 0.5617, 0.6826], ["O", 0.5228, 0.8376, 0.8784], ["Ti", 0.827, 0.5234, 0.8517], ["O", 0.1724, 0.037, 0.7072], ["O", 0.3285, 0.6079, 0.7755], ["O", 0.4491, 0.6348, 0.7088], ["O", 0.1488, 0.6845, 0.9148], ["Zn", 0.1828, 0.4069, 0.7868], ["O", 0.0017, 0.3773, 0.6632], ["O", 0.9811, 0.8355, 0.6632], ["Zn", 0.5009, 0.6453, 0.9407], ["Zn", 0.3275, 0.3299, 0.6381], ["Zn", 0.7497, 0.9239, 0.6947], ["O", 0.0058, 0.0059, 0.9626], ["Zn", 0.4964, 0.1586, 0.9424], ["O", 0.8064, 0.9897, 0.9166], ["Zn", 0.8342, 0.325, 0.6373], ["Zn", 0.3813, 0.0197, 0.7457], ["O", 0.1656, 0.3345, 0.6164], ["O", 0.1457, 0.5148, 0.7145], ["O", 0.6546, 0.435, 0.8683], ["Zn", 0.3429, 0.3326, 0.9435], ["O", 0.4803, 0.8313, 0.661], ["Ti", 0.5134, 0.5024, 0.6899], ["Zn", 0.8354, 0.8445, 0.6344], ["O", 0.8622, 0.851, 0.7066], ["O", 0.3462, 0.1782, 0.6166], ["O", 0.8364, 0.1678, 0.9626], ["O", 0.0396, 0.4222, 0.805], ["O", 0.5111, 0.4956, 0.9624], ["O", 0.1629, 0.9197, 0.8591], ["O", 0.8197, 0.6685, 0.6142], ["Zn", 0.175, 0.0022, 0.6327], ["Zn", 0.0062, 0.1834, 0.943], ["O", 0.3491, 0.4745, 0.9154], ["O", 0.6622, 0.8336, 0.6169], ["O", 0.4985, 0.3112, 0.9171], ["O", 0.374, 0.505, 0.6599], ["O", 0.9899, 0.5015, 0.6147], ["Zn", 0.6687, 0.4324, 0.7898], ["O", 0.3542, 0.3096, 0.8685], ["Zn", 0.9575, 0.5185, 0.7862], ["O", 0.8346, 0.1659, 0.6164], ["O", 0.8297, 0.5324, 0.8155], ["O", 0.3301, 0.671, 0.6155], ["O", 0.5247, 0.5093, 0.6151], ["Ti", 0.2288, 0.2173, 0.728], ["Zn", 0.8338, 0.8546, 0.9436], ["O", 0.6372, 0.9861, 0.7092], ["O", 0.8289, 0.4985, 0.9184], ["O", 0.8306, 0.6731, 0.9616], ["O", 0.6561, 0.1629, 0.6596], ["Zn", 0.6899, 0.8311, 0.8873], ["Zn", 0.1735, 0.4927, 0.9443], ["O", 0.6542, 0.8252, 0.9602], ["Zn", 0.1294, 0.6846, 0.7292], ["O", 0.2933, 0.0048, 0.9144], ["Zn", 0.9976, 0.3161, 0.7026], ["Zn", 0.5473, 0.0129, 0.8858], ["Zn", 0.6674, 0.0018, 0.6366], ["Zn", 0.0027, 0.6724, 0.9459], ["O", 0.839, 0.5436, 0.6587], ["O", 0.1768, 0.3321, 0.9634], ["Zn", 0.3089, 0.8191, 0.9442], ["Zn", 0.0187, 0.3584, 0.8403], ["O", 0.6702, 0.3467, 0.6173], ["Zn", 0.9821, 0.8939, 0.8579], ["O", 0.2368, 0.3044, 0.8127], ["O", 0.3705, 0.3508, 0.7081], ["O", 0.3176, 0.1526, 0.9613], ["O", 0.1645, 0.848, 0.9623], ["Ti", 0.6511, 0.153, 0.6978], ["O", 0.0519, 0.2614, 0.8676], ["O", 0.0032, 0.9952, 0.6139], ["O", 0.7916, 0.4452, 0.7635], ["O", 0.15, 0.1419, 0.6576], ["O", 0.1208, 0.6844, 0.77], ["O", 0.8452, 0.9359, 0.8623], ["O", 0.6706, 0.32, 0.9628], ["Zn", 0.8274, 0.6684, 0.9034], ["O", 0.9102, 0.697, 0.8674], ["O", 0.3062, 0.1449, 0.7535], ["O", 0.4936, 0.133, 0.7124], ["Ti", 0.1526, 0.0123, 0.936], ["Zn", 0.0017, 0.5425, 0.6785], ["O", 0.328, 0.9817, 0.6556], ["Ti", 0.3164, 0.9609, 0.837], ["O", 0.0454, 0.1712, 0.7086], ["Ti", 0.3927, 0.3951, 0.8332], ["O", 0.1928, 0.6691, 0.6607], ["O", 0.0005, 0.8469, 0.9184], ["Zn", 0.8529, 0.343, 0.946], ["O", 0.5025, 0.3714, 0.8073], ["Ti", 0.3361, 0.8252, 0.6412], ["Zn", 0.3753, 0.1641, 0.8869], ["O", 0.4311, 0.5668, 0.8424], ["Zn", 0.3095, 0.9944, 0.6937], ["O", 0.528, 0.3834, 0.662], ["Ti", 0.8438, 0.6995, 0.6881], ["O", 0.8108, 0.3054, 0.7104], ["Zn", 0.6748, 0.3293, 0.8982], ["O", 0.6481, 0.6601, 0.9085], ["O", 0.9324, 0.446, 0.8633], ["O", 0.6422, 0.1516, 0.9128], ["Zn", 0.4536, 0.8175, 0.7039], ["O", 0.3222, 0.7957, 0.8256], ["Zn", 0.1491, 0.4935, 0.6318], ["Zn", 0.4988, 0.1555, 0.6355], ["O", 0.1432, 0.1518, 0.917], ["Zn", 0.9992, 0.1584, 0.6335], ["Zn", 0.5084, 0.472, 0.8922], ["Zn", 0.2063, 0.3339, 0.8916], ["Ti", 0.6688, 0.5009, 0.6383], ["O", 0.4115, 0.9058, 0.7706], ["Zn", 0.6769, 0.0163, 0.9416], ["Zn", 0.1483, 0.8273, 0.8932], ["O", 0.014, 0.355, 0.9215], ["O", 0.4916, 0.9869, 0.9592], ["Zn", 0.3115, 0.534, 0.738], ["O", 0.1663, 0.8266, 0.6155], ["Zn", 0.4996, 0.6663, 0.6351], ["Zn", 0.3205, 0.2097, 0.7899], ["O", 0.6753, 0.5398, 0.7085], ["O", 0.213, 0.3371, 0.7524], ["Zn", 0.6741, 0.4869, 0.9473]]}, "definitions": "The barrier for holes is the channel's valence edge less the insulator's, and that for electrons is the insulator's conduction edge less the channel's. By our own rule, the glass's valence edge passes over one filled level for every 20 anions, which in oxides usually puts it 0.2 to 0.7 eV under the highest, and with nitrogen can put it further. Its conduction edge passes over up to as many empty levels that are spread over fewer than ten atoms.", "run_times": ["r²SCAN and HSE06 on the channel's crystal (4 atoms): 11 s on 16 vCPUs (Intel Xeon).", "melt, quench and vibrations of the glass with PET-MAD, 6 runs (132 atoms): 2,173 to 2,420 s each on 4 vCPUs (AMD EPYC).", "r²SCAN relaxation of the glass in the DFT code, 6 runs (132 atoms): 250 to 1,624 s each on 16 vCPUs (AMD EPYC, Intel Xeon).", "levels of the glass in the DFT code, once with HSE06 and twice with dielectric-dependent PBE0, 6 runs (132 atoms): 538 to 2,288 s each on 16 vCPUs (AMD EPYC, Intel Xeon).", "melt and quench of the insulator on the channel with PET-MAD, 10 runs (309 atoms): 741 to 1,540 s each on 16 vCPUs (AMD EPYC, Intel Xeon).", "r²SCAN relaxation of the stack in the DFT code, 10 runs (399 atoms): 475 to 1,483 s each on 16 vCPUs (AMD EPYC, Intel Xeon)."]}